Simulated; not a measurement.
{"step": "SiH3OH* → SiH3* + OH*", "face": "Mo(321)", "about": "Part of a network of reactions for the thermal atomic layer deposition of Mo on itself. The slab was cut from the crystal at rev-vdW-DF2's lattice (a = 3.149 Å), and is 8.2 Å thick, with its lowest 45% of atoms held. It has narrow (110) terraces, between close-packed steps. In rev-vdW-DF2's tests of this slab with Cl, CO and an adatom, a finer k-mesh than the energies' moved an energy of adsorption by up to 0.02 eV (0.9%), a wider cell (where the site was the same) by 0.010 eV (0.5%), and more held layers by 0.007 eV (0.4%), where the percentages are of those energies' mean size.", "method": "Plane-wave PAW DFT in our DFT code. rev-vdW-DF2 made the structures and vibrations, from starts that learned potentials proposed, and r²SCAN+rVV10, optB88-vdW and RPBE are single points on those structures. optB88-vdW is close kin to rev-vdW-DF2, so their agreement shows little, and RPBE has no dispersion, so it binds large fragments too weakly. A star marks what is adsorbed. Each fragment is alone in its cell on a clean face, where a film that grows is crowded and rough. Energies are electronic, with no zero-point energy unless they say so. The slab is Mo66, with its lowest 30 atoms held, in a cell of 1.11 nm² by 25 Å, with a dipole correction. Its k-mesh is 2×2 shifted for structures and 3×3 for energies, which are extrapolated from a Gaussian smearing of 0.2 eV. Each energy had a search for lower electronic states. rev-vdW-DF2's also tested for a magnet, and the other methods have spin only where it found one. Wavenumbers are with the slab held still, so by the reduced mass the stretch of a bond to one of its atoms is too low, by up to about half where that atom is much the lighter. Reactants and products are each at their lowest found, and apart, from runs that aren't among those timed here. For a metal complex that any cycle doses, a whole silane, H2, O2, O3 and N2O, that is only among the forms in which it lands from the gas. Free molecules and solids were relaxed in rev-vdW-DF2 too, in cells and meshes of their own, and each method has one cutoff for them and the slab. Atoms count as bonded within 1.22 times the sum of their covalent radii plus 0.1 Å, and hollows of different stacking aren't told apart.", "search": "The learned potential PET-MAD began 18 scans and 40 guesses with the bonds half made, and refined the lowest, which it also tried at 24 other places. Another learned potential climbed from 32 copies of the lowest tops. DFT tried 3 of the lowest paths, and a lower one may exist. Moves between sites and conformers are taken to be faster than the step. One calculator jumped between all these structures, which is the likely cause of any warning on its trajectory's energy.", "known_errors": ["Against 15 barriers of small molecules on Ru, Rh, Ir and NiAl, derived from measurements (three are those of functionals that match molecular beams, one of them RPBE), the mean absolute error was 0.41 eV (46% of the mean size) in rev-vdW-DF2, 0.50 (55%) in r²SCAN+rVV10, 0.35 (39%) in optB88-vdW and 0.16 (18%) in RPBE. On average rev-vdW-DF2 put the 7 from the gas 0.56 eV (77%) too low, the 5 splittings on the surface 0.29 eV (31%) too low and the 3 recombinations 0.28 eV (22%) too high. In rev-vdW-DF2, 29 differences between them of over 0.2 eV (0.87 on average) were 58% off, and 86% had the right sign. So rev-vdW-DF2 missed our pass mark (0.2 eV and 25%, with differences under 50% off and 85% right in sign). RPBE met it. Trends between faces are barely tested. No measured case had a halogen, a precursor or a large ligand, or was on Mo or a silicide.", "A random 162 steps were searched again on PET-MAD alone, about three times as hard and from another seed. In rev-vdW-DF2 its top was over 0.1 eV lower (about 14% of a typical barrier) in 24, and that much higher in 11. Only 10 of the lower ones were converged saddles that lead to the products, and those were at most 0.5 eV lower.", "As a test of the program alone, VASP made r²SCAN+rVV10 single points on the same structures for 1099 steps of smaller fragments without spin. Its barriers differed from our DFT code's by a mean 0.004 eV (0.6% of their mean size), and by at most 0.03."], "outcome": "The top is a saddle that was converged on DFT's forces, with a negative curvature along its mode. DFT relaxations from its two sides gave the structures before and after it. Those could stop at 0.05 eV/Å, so either may be a shelf and no true minimum.", "top_above_the_reactants_eV": {"rev-vdW-DF2": 0.25, "r²SCAN+rVV10": 0.33, "optB88-vdW": 0.27, "RPBE": 0.53, "range": "0.28 eV, 81% of their mean size (0.08 eV without RPBE)"}, "top_above_the_free_molecule_eV": {"rev-vdW-DF2": -2.15, "r²SCAN+rVV10": -2.41, "optB88-vdW": -1.98, "RPBE": -1.14, "range": "1.27 eV, 66% of their mean size (0.43 eV without RPBE)", "signs": "agree"}, "reaction_energy_eV": {"rev-vdW-DF2": -1.21, "r²SCAN+rVV10": -1.31, "optB88-vdW": -1.17, "RPBE": -1.17, "range": "0.14 eV, 12% of their mean size (0.14 eV without RPBE)", "signs": "agree"}, "rates": {"about": "By transition-state theory, at kT/h over the highest in free energy of the top and the two sides, with no tunnelling, diffusion or count of equivalent paths. Where two fragments meet, a constant is per site, and is to be multiplied by both coverages. The adsorbate's atoms vibrate harmonically on a rigid slab, with imaginary modes and those under 50 cm⁻¹ raised to that, which understates the entropy of what is loosely bound.", "°C": [200, 300, 400], "forward": {"rev-vdW-DF2_zero_point_change_to_the_top_eV": -0.04, "rev-vdW-DF2_prefactor_over_the_top_at_300_°C_per_s": "5.2e+12", "log10_rate_constant_per_s": {"rev-vdW-DF2": [10.4, 10.9, 11.2], "r²SCAN+rVV10": [9.6, 10.1, 10.6], "optB88-vdW": [10.2, 10.7, 11.0], "RPBE": [7.5, 8.4, 9.1], "range": [2.9, 2.5, 2.1], "range_without_RPBE": [0.8, 0.8, 0.6]}}, "backward": {"rev-vdW-DF2_zero_point_change_to_the_top_eV": 0.01, "rev-vdW-DF2_prefactor_over_the_top_at_300_°C_per_s": "3.0e+12", "log10_rate_constant_per_s": {"rev-vdW-DF2": [-3.2, -0.4, 1.5], "r²SCAN+rVV10": [-5.2, -2.1, 0.1], "optB88-vdW": [-3.0, -0.3, 1.6], "RPBE": [-5.7, -2.6, -0.3], "range": [2.7, 2.3, 1.9], "range_without_RPBE": [2.2, 1.8, 1.5]}}, "from_the_gas": {"about": "Of an ideal gas that is trapped at every collision, and then either leaves or takes this step, on 15 sites a nm².", "collisions_per_site_and_s_at_10_Pa": [12000.0, 11000.0, 9800.0], "log10_chance_per_collision": {"rev-vdW-DF2": [0.0, 0.0, 0.0], "r²SCAN+rVV10": [0.0, 0.0, 0.0], "optB88-vdW": [0.0, 0.0, 0.0], "RPBE": [0.0, 0.0, 0.0], "range": [0.0, 0.0, 0.0], "range_without_RPBE": [0.0, 0.0, 0.0]}}}, "in_rev-vdW-DF2": {"apart": {"SiH3OH*": "O to 1 Mo; Si to 3 Mo; H to 1 Mo (×2)", "OH*": "O to 2 Mo", "SiH3*": "Si to 6 Mo; H to 1 Mo (×2)"}, "along_the_path": {"before": {"eV_against_the_top_on_the_structures_mesh": -0.04, "parting_O1–Si3_Å": 1.96, "bonded": "O to 2 Mo; Si to 3 Mo; H to 1 Mo (×2)"}, "top": {"eV_against_the_top_on_the_structures_mesh": 0.0, "parting_O1–Si3_Å": 2.41, "bonded": "O to 2 Mo; Si to 3 Mo; H to 1 Mo (×2)"}, "after": {"eV_against_the_top_on_the_structures_mesh": -0.44, "parting_O1–Si3_Å": 3.2, "bonded": "O to 3 Mo; Si to 3 Mo; H to 1 Mo (×2)"}}, "at_the_top": {"bonds_to_the_slab_Å": {"O1–Mo(s)": [2.09, 2.27], "Si3–Mo(s)": [2.54, 2.63, 2.68], "H4–Mo(s)": [1.89], "H5–Mo(s)": [1.88]}, "own_bonds_Å": {"O1–H2": 0.98, "Si3–H4": 1.67, "Si3–H5": 1.68, "Si3–H6": 1.49}, "bader_charge_e": -1.03, "bader_charges_e": {"O1": -1.2, "H2": 0.54, "Si3": 1.4, "H4": -0.58, "H5": -0.57, "H6": -0.62}, "work_function_eV": {"clean": 4.45, "with_it": 4.43}, "d_band_centre_of_the_bonded_atoms_when_clean_eV": -0.19, "largest_move_of_a_slab_atom_Å": 0.15, "wavenumbers_cm-1": "107i 152 184 248 296 408 488 525 561 635 637 679 1214 1229 1353 1402 2118 3506", "structure_Å": "O1 0.00 0.00 0.61; H2 0.61 -0.50 1.20; Si3 -2.26 0.70 1.05; H4 -2.19 -0.85 1.68; H5 -3.84 0.95 1.58; H6 -1.70 1.37 2.27; Mo(s) -0.46 -0.95 -1.40; Mo(s) 0.49 1.57 -0.68; Mo(s) -2.50 0.94 -1.47; Mo(s) -4.64 0.18 0.07; Mo(s) -2.53 -1.78 0.07"}}, "doubts": ["Some of these results are doubtful; see the notes after them."], "notes_on_the_results": {"doubts": ["On PET-MAD the molecule broke as it landed in 34 of 40 tries, so it probably also has a faster way to split than this one."]}, "run_times": ["a search for a fragment's poses with the learned potential PET-MAD (72 atoms): 447 s on 16 vCPUs (Intel Xeon).", "a search for a step's saddles with the learned potential PET-MAD (72 atoms): 1,357 s on 16 vCPUs (AMD EPYC).", "rev-vdW-DF2 search for a saddle and its ends in our DFT code, with the learned potential PET-MAD choosing the steps, 2 runs (72 atoms): 300 to 2,916 s each on 16 vCPUs (AMD EPYC).", "rev-vdW-DF2 relaxation of a slab in our DFT code (66 atoms): 29 s on 16 vCPUs (AMD EPYC).", "rev-vdW-DF2 single point on a slab in our DFT code, with a search for lower electronic states, 3 runs (66 to 72 atoms): 16 to 300 s each on 16 vCPUs (AMD EPYC).", "r²SCAN+rVV10 single point on a slab in our DFT code, with a search for lower electronic states, 2 runs (66 to 72 atoms): 117 to 221 s each on 16 vCPUs (AMD EPYC, Intel Xeon).", "optB88-vdW single point on a slab in our DFT code, with a search for lower electronic states, 2 runs (66 to 72 atoms): 36 to 64 s each on 16 vCPUs (AMD EPYC).", "RPBE single point on a slab in our DFT code, with a search for lower electronic states, 2 runs (66 to 72 atoms): 34 to 46 s each on 16 vCPUs (AMD EPYC).", "searches for saddles and their ends with a learned potential, and not DFT (72 atoms): 27 s on one shared H100.", "rev-vdW-DF2 force constants of an adsorbate by finite differences in our DFT code (72 atoms): 451 s on 16 vCPUs (AMD EPYC)."]}